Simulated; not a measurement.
{"formula": "Ti8Au2C3N3", "space_group": "P-3m1", "property": "orbital make-up of the electronic states", "method": {"name": "r²SCAN, with Löwdin's projections of the states", "program": "our DFT code", "known_error": "In our tests on 61 crystals, our DFT code and VASP agreed within 0.05 eV on a centre and 1 point on a share nine times in ten, but another choice of orbitals often changes a share by 10 to 60% of itself, and typically moves a centre by 0.1 eV, or by 0.3 for an early metal's d and 0.7 for a metal's p."}, "notes": ["Our DFT code projects the states on free atoms' orbitals, made orthogonal by Löwdin's method, and our own script averages over energy, so counts and shares are approximate.", "A shell's centre is the mean energy of the middle 80% of its filled states, over all its element's atoms, and its marks are the means around their 10% and 90% points. Its count includes its share of the bonds, so a formally empty shell has one too.", "What a shell has below the lowest energy that is counted, as in the 2s bands of N, O and F, is left out, so its count can be short.", "Energies are from the Fermi level, and states are counted down to −12 eV. A shell may have gaps between its marks, so its centre is a mean and needn't be a level. Weight in a distant band can pull a mark far out, and the centre too.", "Densities of states are of both spins, and are converged to about 5%, except beside narrow peaks and in dips. Those at the Fermi level are averaged over about 0.1 eV, so beside a steep edge they take in its tail.", "The rest of the states lies in shells that aren't named, such as most elements' outer s, or in no orbital, as between the atoms. Most metals' empty p shells aren't projected on, so their neighbours' counts and shares take in part of that weight.", "These states are calculated without spin–orbit coupling, which would split Au 5d."], "values": {"filled_shells": {"Ti 3d": {"electrons_per_atom": 2.7, "centre_eV": -3.02, "lower_mark_eV": -6.8, "upper_mark_eV": -0.4}, "Au 5d": {"electrons_per_atom": 9.6, "centre_eV": -4.8, "lower_mark_eV": -6.0, "upper_mark_eV": -3.2}, "C 2p": {"electrons_per_atom": 3.4, "centre_eV": -3.35, "lower_mark_eV": -5.1, "upper_mark_eV": -2.0}, "N 2p": {"electrons_per_atom": 4.2, "centre_eV": -5.43, "lower_mark_eV": -6.9, "upper_mark_eV": -3.9}}, "states_at_the_fermi_level_per_eV_per_atom": 0.22, "mean_states_per_eV_per_atom_in_ranges_from_the_fermi_level": {"−1.5 to 0 eV": 0.41, "−0.3 to 0 eV": 0.49, "0 to 0.3 eV": 0.27, "0 to 1.5 eV": 0.53}, "shares_at_the_fermi_level_percent": {"Ti 3d": 82, "N 2p": 4, "C 2p": 4, "Au 5d": 3, "the rest": 8}, "states_at_the_fermi_level_per_eV_per_atom_of_its_element": {"Ti 3d": 0.35, "Au 5d": 0.044, "C 2p": 0.041, "N 2p": 0.045}}, "structure": {"cell": {"a": 3.04, "c": 23.374}, "sites": [["Ti", "2c", 0, 0, 0.1559], ["Ti", "2c", 0, 0, 0.3482], ["Ti", "2d", "1/3", "2/3", 0.0518], ["Ti", "2d", "1/3", "2/3", 0.447], ["Au", "2d", "1/3", "2/3", 0.2522], ["C", "1a", 0, 0, 0], ["C", "2d", "1/3", "2/3", 0.8906], ["N", "1b", 0, 0, 0.5], ["N", "2d", "1/3", "2/3", 0.6043]], "relaxed_in": "r²SCAN", "starting_structure": "a calculated one from the Open Quantum Materials Database"}, "ground_state": {"method": "r²SCAN", "program": "our DFT code", "energy_above_hull_meV_per_atom": 46, "magnetic_order": "none"}, "notes_on_the_results": {"notes": ["Within 1.5 eV of the Fermi level the density of states, per eV and atom and averaged over about 0.1 eV, is highest (0.77) at +1.35 eV. Within 1.5 eV of the Fermi level it is lowest (0.20) at +0.05 eV."]}, "run_times": {"this_property": ["Our DFT code, r²SCAN single point with density of states (16 atoms, 507 k-points, 1,875-point k-mesh for the density of states): 24 s on 16 vCPUs (AMD EPYC)."]}}